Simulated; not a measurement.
{"formula": "V2Fe2Au", "space_group": "P4/mbm", "property": "magnetic ordering temperature, exchange couplings and magnons", "method": {"name": "r²SCAN linear response, with a classical Monte Carlo", "program": "The DFT code and UppASD 6.0.2"}, "notes": ["The spins are turned slightly, with all the electrons free to relax, and the energy is mapped on E = −Σ J e·e over pairs of unit vectors, so a positive J favours parallel spins.", "The Curie–Weiss temperature is much rougher than an ordering temperature, and can have the wrong sign where couplings compete.", "A coupling's neighbours are the number of such pairs that an atom of its first site has, on average.", "The values leave out spin–orbit coupling.", "The remaining notes are on the crystal's structure and ground state.", "r²SCAN puts the magnetic metals Cr, Fe and Co too low in energy beside many of their compounds, so one that has been made can seem unstable, most of all where that element is among its competing phases.", "r²SCAN can give a metal moments that are too large, or that the real one lacks, and can choose the wrong order.", "r²SCAN's large moments on V made several metals' volumes over 5% too large in our tests."], "caution": "Some of these results are doubtful; see the notes after them.", "structure": {"cell": {"a": 6.933, "c": 2.843}, "sites": [["V", "4g", 0.1652, 0.6652, 0], ["Fe", "4h", 0.3696, 0.8696, 0.5], ["Au", "2b", 0, 0, 0.5]], "relaxed_in": "r²SCAN", "starting_structure": "a calculated one from the Alexandria database"}, "values": {"curie_temperature_K": 1140, "mean_field_temperature_K": 1920, "curie_weiss_temperature_K": -3980, "model_keeps_the_order": true, "magnon_bandwidth_meV": 639, "spin_wave_stiffness_meV_Å2": 3050, "exchange_stiffness_pJ_per_m": 16, "mean_spins_with_what_they_induce_μB": {"V": 1.75, "Fe": 2.2}, "chief_couplings": [{"pair": "V–Fe", "distance_Å": 2.46, "neighbours": 2, "spins": "opposed", "J_meV": -135.4}, {"pair": "V–Fe", "distance_Å": 2.51, "neighbours": 4, "spins": "opposed", "J_meV": -102.1}, {"pair": "Fe–Fe", "distance_Å": 2.56, "neighbours": 1, "spins": "parallel", "J_meV": 28.3}, {"pair": "Fe–Fe", "distance_Å": 2.84, "neighbours": 2, "spins": "parallel", "J_meV": -28.1}, {"pair": "Fe–Fe", "distance_Å": 3.82, "neighbours": 2, "spins": "parallel", "J_meV": -22.3}, {"pair": "Fe–Fe", "distance_Å": 4.78, "neighbours": 8, "spins": "parallel", "J_meV": -19.5}, {"pair": "V–V", "distance_Å": 2.84, "neighbours": 2, "spins": "parallel", "J_meV": -45.9}, {"pair": "V–V", "distance_Å": 3.24, "neighbours": 1, "spins": "parallel", "J_meV": -60.3}, {"pair": "V–V", "distance_Å": 3.66, "neighbours": 4, "spins": "parallel", "J_meV": -31.1}]}, "ground_state": {"method": "r²SCAN", "program": "dft", "energy_above_hull_meV_per_atom": 226, "magnetic_order": "ferrimagnetic"}, "notes_on_the_results": {"notes": ["In this calculation it is a metal.", "All of one atom's couplings add up to: V +482, Fe +512 meV. In such a sum each counts as positive where it favours this order. The model fades them out between 12 and 24 Å, and each sum is of the faded ones, though the chief couplings are given whole. In the model, parallel spins lie 775 meV per spin above this order, with the structure held.", "In the model this order is stable against every small turn, so no spiral, canting or other order lies lower.", "Couplings that oppose this order cancel 43% of those that favour it. The Monte Carlo's figure is sensitive to errors in that share. In a ferrimagnet the Curie–Weiss temperature describes only the susceptibility far above the transition, and says little about the transition itself.", "The magnons are from linear spin-wave theory without anisotropy. Their stiffness is the geometric mean of three principal values that run from 2200 to 5600 meV Å². The higher magnons would be broadened by the electrons' spin flips.", "The response is on a k-mesh of 833 points, with a smearing of 0.1 eV.", "A metal's distant couplings converge slowly. In our test on 142 metals of up to 16 atoms, by the force theorem, a k-mesh 1.5 times as fine, with the couplings faded out by 36 Å, changed the mean-field temperature by a median 1%. It changed those stiffnesses and magnon speeds that we would give as values by a median 3%, and one in ten by over 14%, and it reversed the order's stability against small turns in 9 of the metals."]}, "run_times": {"this_property": ["r²SCAN single point (10 atoms, 108 k-points, spin-polarised, light settings): 16 s on 4 vCPUs (Intel Xeon).", "r²SCAN single point with exchange couplings (10 atoms, 833 k-points, spin-polarised): 15 min on 8 vCPUs (Intel Xeon).", "UppASD, classical Heisenberg Monte Carlo temperature scan with the model's ground state and spin waves (8 spins and 13,612 couplings per cell, supercells of some thousands of spins): 12 min on 4 vCPUs (AMD EPYC).", "Together these used 2.8 vCPU-hours."]}}